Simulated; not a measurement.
{"formula": "SrPtP", "space_group": "P-6m2", "property": "plasma frequency and Fermi velocity", "method": {"name": "r²SCAN", "program": "The DFT code and BoltzTraP2 26.3.1", "known_error": "In our tests on 28 metals, its plasma frequencies missed the measured ones by 13% in the median and were mostly too high, most of all in the magnets Fe and FeSn, at 1.7 and 2.6 times the measured."}, "notes": ["BoltzTraP2 interpolated the bands from 240 irreducible k-points. The sums over the Fermi surface are at 300 K, without spin–orbit coupling. The plasma frequency is Drude's, unscreened. All electrons are taken to have one mean free path λ, which isn't calculated. Correlations that make electrons heavier are left out."], "structure": {"cell": {"a": 4.095, "c": 4.544}, "sites": [["Sr", "1a", 0, 0, 0], ["Pt", "1d", "1/3", "2/3", 0.5], ["P", "1f", "2/3", "1/3", 0.5]], "relaxed_in": "r²SCAN", "starting_structure": "a calculated one from the Materials Project"}, "values": {"plasma_frequency_eV": 5.13, "rms_fermi_velocity_1e5_m_per_s": 7.57, "resistivity_times_mean_free_path_1e-16_ohm_m2": 15.4, "lowest_plasma_frequency_eV": 1.52, "highest_plasma_frequency_eV": 6.18, "resistivity_times_mean_free_path_along_best_axis_1e-16_ohm_m2": 11.0, "resistivity_times_mean_free_path_along_worst_axis_1e-16_ohm_m2": 82.7}, "ground_state": {"method": "r²SCAN", "program": "dft", "energy_above_hull_meV_per_atom": 16, "magnetic_order": "none"}, "notes_on_the_results": {"notes": ["The plasma frequency is 6.18 eV in the ab plane and 1.52 along c, with a root mean square of 5.13. On their own k-mesh, these sums have 0.39 states per eV and atom at the Fermi level.", "The resistivity times λ is 11.0 × 10⁻¹⁶ Ω m² in the ab plane and 82.7 along c, with a harmonic mean of 15.4.", "The remaining notes are on the crystal's structure and ground state.", "The crystal lies 16 meV per atom above another structure of this formula, one built by analogy with a form of BaPtP, in space group P2_13."]}, "run_times": {"this_property": ["r²SCAN single point with band energies, 3 runs (3 atoms, 900 k-points): from 10 s (bands at 96 k-points) to 15 s (bands at 320 k-points) on 4 vCPUs (AMD EPYC), summing to 36 s.", "BoltzTraP2, band interpolation and Boltzmann transport, 2 runs (3 atoms, 2 bands): 9 s (96 irreducible k-points) and 9 s (240 irreducible k-points) on 4 vCPUs (AMD EPYC).", "Together these used 3.6 vCPU-minutes."]}}